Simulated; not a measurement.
{"case": "Be in place of Si at the interface of GaP on Si(001)", "method": "The results below are calculated by density functional theory, and not measured. Each follows the name of its functional. The learned potential PET-MAD relaxed 136 starting structures. From its lowest and displacements of the best, r²SCAN in our DFT code (PAW, 500 eV, Gaussian smearing of 0.1 eV) relaxed 15 to 0.02 eV/Å on a shifted 3×3 k-mesh, and gave the listed sites' values on 7×7. The cell keeps the clean superlattice's size. HSE06, also in our DFT code, ran on the whole cell at r²SCAN's structures. Its value is its difference from r²SCAN on 3×3, added to r²SCAN's. Taking that on 2×2 instead moves the energies and shifts that are given by up to 0.01 eV. For 1 of HSE06's sites our DFT code warned that a state with a gap or unpaired electrons might lie lower, which wasn't pursued. Band edges are the bulk crystal's in the same functional, placed in the cell by the potential at its atoms. For the lower density, only each region's lowest site, and any undistorted rival of a distorted one, were relaxed again by r²SCAN in a wider cell, with spin where they had it and values on 4×4. The meshes leave a change of under about 0.03 eV between the densities unresolved. A site has spin only where a moment is given. Nothing has spin–orbit coupling.", "check_against_measurements": "Eight partition energies, of B, P and As between Si or Ge and SiGe and of Be and Zn at junctions on GaAs and InP, were compared with values worked out from measured concentrations, after scaling to the measured alloy where that differed. r²SCAN had the preferred side right in all eight and missed them by 0.05 eV (root mean square), and HSE06 by 0.07 eV, against 0.12 eV for guessing no preference. Arsenic was tested only against Ge, and the values on Si are means over two ordered alloys, of which that with 25% Ge gave P no preference. No measurement tested the segregation energies to the interface itself, the shifts, the offsets, any interstitial, any other dopant or host, or any other sort of junction.", "numerical_checks": "In 13 cases at such junctions, r²SCAN single points in VASP came within 0.02 eV of our DFT code's for one segregation energy each and any shift, and a finer k-mesh moved those by up to 0.02 eV. A longer search found no lower site for that energy. In eight more, with Li, Na, Cu, Br, Tl, Pb, Sc and Cd, r²SCAN in VASP came within 0.03 eV.", "limits": "This is one ordered interface at 0 K, with one dopant atom in each cell. It has no steps, dislocations, vacancies, clusters or second phases, which can dominate a real sample, and nothing tests whether so much of the dopant would dissolve.", "interface": "Calculated figures here are r²SCAN's, unless another method is named. The cell is a coherent (001) superlattice of 27 Å of Si and 27 Å of GaP, in the diamond and zinc-blende structures, at r²SCAN's lattice constant of Si (a = 5.444 Å). The GaP is compressed by 0.1% in the plane. Each interface has one plane of Si and Ga in a chequered pattern, between a plane of Si and one of P, which keeps it neutral. The atoms and the period were relaxed in r²SCAN from the ideal lattice's sites. No other arrangement was tried, and there are no dislocations.", "definitions": "The segregation energy is that of the cell with Be on the lowest site found at the interface, less that with it on the lowest found in one side's interior, both in place of Si. It is negative where the dopant prefers the interface, which reaches from about 3.4 Å under the boundary to 3.4 Å over it. The boundary is the height at which Si, below, meets GaP. The energies in sites count from that lowest site at the interface. Every cell is neutral and has one dopant, so in an interior too the dopants form a sheet. Its carriers can pass to the other side, 1 to 2 nm away, so that reference isn't a bulk crystal's at a set Fermi level. The shift is the rise that the dopant gives to the bands of GaP against those of Si, from the electrostatic potential at each side's deep atoms, followed along its slope to the boundary. Only one of the cell's two interfaces is doped. An offset is the edge of GaP less that of Si. Be was also tried as an interstitial, with DFT only where the potential put that near the lowest. Sites that replace different atoms are compared at the chemical potentials that the crystals Si and GaP set. It wasn't tried in place of Ga or P, where it may lie lower.", "warnings": ["Some of these results are doubtful; see the notes after them."], "dopant_density_in_1e14_per_cm2": 1.69, "segregation_energy_eV": {"from the interior of Si": {"r2SCAN": -1.06, "HSE06": -1.2}}, "band_offset_shift_eV": {"r2SCAN": null, "HSE06": null}, "lowest_site_at_the_interface": {"relaxed_in": "r2SCAN", "place": "the first atomic layer of Si", "sort": "in place of Si", "height_over_the_boundary_A": 0.2, "neighbours": "2 P at 2.15 Å and 2 Si at 2.35 to 2.36 Å", "replaces_atom": 79}, "band_offsets_eV": {"r2SCAN": {"clean": {"valence": -0.71, "conduction": 0.36}}, "HSE06": {"clean": {"valence": -0.76, "conduction": 0.32}}}, "at_a_lower_density_in_r2SCAN": {"dopant_density_in_1e14_per_cm2": 0.84, "segregation_energy_eV": {"from the interior of Si": -1.38}, "band_offset_shift_eV": null, "neighbours_at_the_interface": "2 P at 2.15 Å and 2 Si at 2.33 Å"}, "sites": [{"relaxed_in": "r2SCAN", "place": "the interior of Si", "sort": "in place of Si", "height_over_the_boundary_A": -15.0, "neighbours": "4 Si at 2.23 to 2.24 Å", "replaces_atom": 33, "counts_as_the_interface": false, "energy_eV": {"r2SCAN": 1.06, "HSE06": 1.2}}, {"relaxed_in": "r2SCAN", "place": "the seventh atomic layer of Si", "sort": "in place of Si", "height_over_the_boundary_A": -8.1, "neighbours": "4 Si at 2.23 to 2.24 Å", "replaces_atom": 53, "counts_as_the_interface": false, "energy_eV": {"r2SCAN": 1.06}}, {"relaxed_in": "r2SCAN", "place": "the third atomic layer of Si", "sort": "in place of Si", "height_over_the_boundary_A": -2.6, "neighbours": "4 Si at 2.18 to 2.30 Å", "replaces_atom": 69, "counts_as_the_interface": true, "energy_eV": {"r2SCAN": 1.05}, "band_offset_shift_eV": {"r2SCAN": null}}, {"relaxed_in": "r2SCAN", "place": "the second atomic layer of Si", "sort": "in place of Si", "height_over_the_boundary_A": -1.5, "neighbours": "3 Si at 2.19 to 2.23 Å and 1 Ga at 2.54 Å", "replaces_atom": 73, "counts_as_the_interface": true, "energy_eV": {"r2SCAN": 0.73}, "band_offset_shift_eV": {"r2SCAN": null}}, {"relaxed_in": "r2SCAN", "place": "the first atomic layer of Si", "sort": "in place of Si", "height_over_the_boundary_A": 0.2, "neighbours": "2 P at 2.15 Å and 2 Si at 2.35 to 2.36 Å", "replaces_atom": 79, "counts_as_the_interface": true, "energy_eV": {"r2SCAN": 0.0, "HSE06": 0.0}, "band_offset_shift_eV": {"r2SCAN": null, "HSE06": null}}], "change_in_an_electrons_potential_energy": {"about": "In r²SCAN, with the dopant on that lowest site: the median over the other atoms in slices of 4 Å, against the deep atoms of Si.", "height_over_the_boundary_A": [-25, -22, -18, -14, -10, -5, -2, 2, 5, 10, 14, 18, 22, 26], "eV": [-0.02, -0.03, -0.03, 0.0, 0.05, 0.16, 0.29, 0.62, 0.53, 0.42, 0.32, 0.22, 0.13, 0.04]}, "why_null": ["For r²SCAN's shift, HSE06's shift, the lower density's shift and a shift in sites: the doped cell has a partly filled band or bent bands, so that the shift depends on where it's read."], "structures": {"about": "Cartesian positions in Å, both relaxed in r²SCAN. The doped one has the lowest site at the interface, and began from PET-MAD's relaxed structure. Atoms count from 1.", "cell": [[7.6995, 0.0, 0.0], [0.0, 7.6995, 0.0], [0.0, 0.0, 54.4692]], "boundary_z": 26.53, "clean": ["Si 1.954 0.000 0.697", "Si 5.804 3.850 0.697", "Si 5.744 0.000 0.697", "Si 1.895 3.850 0.697", "Si 1.924 1.925 2.053", "Si 5.774 5.775 2.053", "Si 1.924 5.775 2.053", "Si 5.774 1.925 2.053", "Si 3.849 1.946 3.414", "Si -0.001 5.796 3.414", "Si 3.849 5.754 3.414", "Si -0.001 1.904 3.415", "Si -0.001 0.000 4.793", "Si 3.849 3.850 4.792", "Si 3.849 0.000 4.757", "Si -0.001 3.850 4.757", "Si 1.932 0.000 6.136", "Si 5.782 3.850 6.136", "Si 5.766 0.000 6.136", "Si 1.917 3.850 6.136", "Si 1.924 1.925 7.497", "Si 5.774 5.775 7.497", "Si 1.924 5.775 7.497", "Si 5.774 1.925 7.497", "Si 3.849 1.928 8.858", "Si -0.001 5.778 8.858", "Si 3.849 5.772 8.858", "Si -0.001 1.922 8.857", "Si -0.001 0.000 10.221", "Si 3.849 3.850 10.221", "Si 3.849 0.000 10.216", "Si -0.001 3.850 10.216", "Si 1.925 0.000 11.580", "Si 5.775 3.850 11.580", "Si 5.773 0.000 11.580", "Si 1.923 3.850 11.580", "Si 1.924 1.925 12.941", "Si 5.774 5.775 12.941", "Si 1.924 5.775 12.941", "Si 5.774 1.925 12.941", "Si 3.849 1.924 14.302", "Si -0.001 5.774 14.302", "Si 3.849 5.775 14.302", "Si -0.001 1.926 14.302", "Si -0.001 0.000 15.661", "Si 3.849 3.850 15.661", "Si 3.848 0.000 15.665", "Si -0.001 3.850 15.665", "Si 1.921 0.000 17.024", "Si 5.771 3.850 17.024", "Si 5.776 0.000 17.024", "Si 1.927 3.850 17.024", "Si 1.924 1.925 18.385", "Si 5.774 5.775 18.385", "Si 1.924 5.775 18.385", "Si 5.773 1.925 18.385", "Si 3.849 1.917 19.746", "Si -0.001 5.767 19.746", "Si 3.849 5.783 19.746", "Si -0.001 1.933 19.746", "Si -0.001 0.000 21.089", "Si 3.849 3.850 21.089", "Si 3.849 0.000 21.125", "Si -0.001 3.850 21.125", "Si 1.903 0.000 22.467", "Si 5.753 3.850 22.467", "Si 5.795 0.000 22.467", "Si 1.945 3.850 22.467", "Si 1.924 1.925 23.829", "Si 5.774 5.774 23.829", "Si 1.924 5.775 23.829", "Si 5.774 1.925 23.829", "Si 3.849 1.894 25.184", "Si 0.000 5.745 25.184", "Si 3.849 5.803 25.184", "Si -0.001 1.954 25.185", "Ga -0.001 0.000 26.506", "Ga 3.849 3.849 26.506", "Si 3.849 -0.001 26.549", "Si 0.000 3.850 26.549", "P 1.971 0.000 27.891", "P 5.821 3.850 27.890", "P 5.727 0.000 27.891", "P 1.877 3.849 27.891", "Ga 1.924 1.924 29.258", "Ga 5.774 5.775 29.259", "Ga 1.925 5.774 29.259", "Ga 5.774 1.925 29.258", "P 3.849 1.945 30.623", "P 0.000 5.795 30.623", "P 3.850 5.754 30.623", "P -0.001 1.904 30.623", "Ga 0.000 0.000 32.006", "Ga 3.849 3.850 32.006", "Ga 3.849 0.000 31.971", "Ga 0.000 3.850 31.971", "P 1.932 0.000 33.353", "P 5.782 3.850 33.353", "P 5.767 0.000 33.353", "P 1.917 3.850 33.353", "Ga 1.925 1.925 34.718", "Ga 5.774 5.775 34.718", "Ga 1.925 5.775 34.718", "Ga 5.774 1.925 34.718", "P 3.850 1.927 36.082", "P 0.000 5.777 36.082", "P 3.849 5.773 36.082", "P 0.000 1.923 36.082", "Ga 0.000 0.000 37.448", "Ga 3.849 3.850 37.448", "Ga 3.850 0.000 37.445", "Ga 0.000 3.850 37.445", "P 1.925 0.000 38.811", "P 5.775 3.850 38.811", "P 5.774 0.000 38.811", "P 1.924 3.850 38.811", "Ga 1.924 1.925 40.176", "Ga 5.774 5.775 40.176", "Ga 1.924 5.775 40.176", "Ga 5.774 1.925 40.176", "P 3.849 1.925 41.540", "P 0.000 5.774 41.540", "P 3.849 5.775 41.540", "P 0.000 1.926 41.540", "Ga -0.001 0.000 42.903", "Ga 3.849 3.850 42.903", "Ga 3.849 0.000 42.906", "Ga 0.000 3.850 42.906", "P 1.922 0.000 44.269", "P 5.772 3.850 44.269", "P 5.776 0.000 44.269", "P 1.926 3.850 44.269", "Ga 1.924 1.925 45.634", "Ga 5.774 5.775 45.634", "Ga 1.924 5.775 45.634", "Ga 5.774 1.925 45.634", "P 3.849 1.918 46.998", "P -0.001 5.767 46.998", "P 3.849 5.783 46.998", "P -0.001 1.933 46.998", "Ga 0.000 0.000 48.345", "Ga 3.849 3.850 48.345", "Ga 3.849 0.000 48.380", "Ga -0.001 3.850 48.380", "P 1.904 0.000 49.728", "P 5.753 3.850 49.728", "P 5.794 0.000 49.728", "P 1.945 3.850 49.728", "Ga 1.924 1.925 51.093", "Ga 5.774 5.775 51.093", "Ga 1.924 5.775 51.093", "Ga 5.774 1.925 51.092", "P 3.849 1.878 52.460", "P -0.001 5.728 52.461", "P 3.849 5.822 52.461", "P -0.001 1.972 52.460", "Ga -0.001 0.001 53.845", "Ga 3.849 3.850 53.845", "Si 3.849 0.000 53.802", "Si -0.001 3.850 53.802"], "doped": ["Si 1.971 0.010 0.707", "Si 5.821 3.859 0.707", "Si 5.762 0.010 0.707", "Si 1.912 3.859 0.707", "Si 1.942 1.934 2.063", "Si 5.791 5.784 2.063", "Si 1.942 5.784 2.063", "Si 5.791 1.935 2.063", "Si 3.866 1.955 3.425", "Si 0.017 5.805 3.426", "Si 3.866 5.763 3.425", "Si 0.017 1.914 3.426", "Si 0.017 0.010 4.804", "Si 3.866 3.859 4.804", "Si 3.866 0.010 4.768", "Si 0.017 3.859 4.768", "Si 1.949 0.009 6.148", "Si 5.799 3.859 6.148", "Si 5.783 0.009 6.148", "Si 1.934 3.859 6.148", "Si 1.941 1.934 7.509", "Si 5.791 5.784 7.509", "Si 1.941 5.784 7.509", "Si 5.791 1.934 7.509", "Si 3.866 1.937 8.870", "Si 0.017 5.787 8.870", "Si 3.866 5.781 8.870", "Si 0.017 1.931 8.870", "Si 0.017 0.009 10.233", "Si 3.866 3.859 10.234", "Si 3.866 0.009 10.229", "Si 0.017 3.859 10.229", "Si 1.942 0.009 11.592", "Si 5.792 3.859 11.593", "Si 5.791 0.009 11.592", "Si 1.941 3.859 11.593", "Si 1.941 1.934 12.954", "Si 5.791 5.784 12.954", "Si 1.941 5.784 12.954", "Si 5.792 1.934 12.954", "Si 3.866 1.933 14.316", "Si 0.017 5.784 14.317", "Si 3.866 5.785 14.316", "Si 0.017 1.934 14.317", "Si 0.017 0.009 15.678", "Si 3.866 3.859 15.675", "Si 3.866 0.009 15.681", "Si 0.017 3.859 15.680", "Si 1.940 0.009 17.042", "Si 5.788 3.859 17.039", "Si 5.793 0.010 17.042", "Si 1.945 3.859 17.039", "Si 1.943 1.936 18.403", "Si 5.790 5.783 18.403", "Si 1.943 5.782 18.403", "Si 5.790 1.936 18.404", "Si 3.866 1.928 19.769", "Si 0.017 5.775 19.762", "Si 3.867 5.790 19.768", "Si 0.017 1.945 19.762", "Si 0.017 0.010 21.101", "Si 3.867 3.859 21.120", "Si 3.866 0.009 21.148", "Si 0.017 3.860 21.144", "Si 1.917 0.009 22.482", "Si 5.775 3.858 22.492", "Si 5.816 0.009 22.482", "Si 1.958 3.859 22.492", "Si 1.948 1.931 23.860", "Si 5.785 5.786 23.860", "Si 1.948 5.786 23.861", "Si 5.786 1.930 23.861", "Si 3.867 1.756 25.198", "Si 0.017 5.779 25.210", "Si 3.867 5.962 25.199", "Si 0.017 1.938 25.210", "Ga 0.017 0.009 26.609", "Ga 3.867 3.858 26.523", "Be 3.867 0.007 26.775", "Si 0.017 3.859 26.556", "P 2.020 0.009 27.875", "P 5.841 3.860 27.901", "P 5.714 0.010 27.874", "P 1.892 3.859 27.902", "Ga 1.929 1.895 29.261", "Ga 5.805 5.824 29.260", "Ga 1.929 5.823 29.261", "Ga 5.804 1.896 29.261", "P 3.866 1.955 30.619", "P 0.017 5.791 30.643", "P 3.867 5.764 30.619", "P 0.017 1.929 30.643", "Ga 0.017 0.010 32.005", "Ga 3.867 3.859 31.999", "Ga 3.867 0.010 31.967", "Ga 0.017 3.860 31.993", "P 1.951 0.011 33.357", "P 5.793 3.860 33.364", "P 5.783 0.011 33.357", "P 1.941 3.861 33.364", "Ga 1.945 1.934 34.721", "Ga 5.789 5.787 34.721", "Ga 1.944 5.787 34.721", "Ga 5.790 1.934 34.721", "P 3.867 1.936 36.092", "P 0.017 5.788 36.088", "P 3.867 5.786 36.092", "P 0.017 1.934 36.088", "Ga 0.017 0.011 37.451", "Ga 3.867 3.861 37.452", "Ga 3.867 0.011 37.453", "Ga 0.017 3.861 37.447", "P 1.942 0.011 38.820", "P 5.793 3.861 38.819", "P 5.793 0.011 38.820", "P 1.941 3.861 38.819", "Ga 1.942 1.937 40.180", "Ga 5.793 5.786 40.180", "Ga 1.942 5.786 40.180", "Ga 5.793 1.937 40.180", "P 3.867 1.936 41.548", "P 0.017 5.785 41.549", "P 3.867 5.786 41.548", "P 0.017 1.937 41.549", "Ga 0.017 0.011 42.908", "Ga 3.867 3.861 42.908", "Ga 3.867 0.011 42.911", "Ga 0.018 3.861 42.912", "P 1.940 0.011 44.278", "P 5.790 3.861 44.278", "P 5.794 0.011 44.278", "P 1.945 3.861 44.278", "Ga 1.942 1.936 45.638", "Ga 5.792 5.786 45.638", "Ga 1.942 5.786 45.638", "Ga 5.792 1.936 45.639", "P 3.867 1.928 47.007", "P 0.017 5.778 47.007", "P 3.867 5.793 47.007", "P 0.017 1.943 47.007", "Ga 0.017 0.011 48.350", "Ga 3.867 3.860 48.350", "Ga 3.867 0.011 48.385", "Ga 0.017 3.860 48.385", "P 1.922 0.010 49.737", "P 5.772 3.860 49.737", "P 5.813 0.010 49.737", "P 1.963 3.860 49.737", "Ga 1.942 1.935 51.098", "Ga 5.792 5.785 51.098", "Ga 1.942 5.785 51.098", "Ga 5.792 1.935 51.098", "P 3.867 1.888 52.469", "P 0.017 5.738 52.469", "P 3.867 5.831 52.469", "P 0.017 1.982 52.469", "Ga 0.017 0.010 53.852", "Ga 3.866 3.860 53.852", "Si 3.867 0.010 53.809", "Si 0.017 3.860 53.809"]}, "notes_on_the_results": {"warnings": ["In r²SCAN the segregation energy from Si changes by −0.32 eV at the lower density, so the main value isn't a lone dopant's."]}, "run_times": ["r²SCAN relaxation in our DFT code, 20 runs (160 to 320 atoms): 74 to 370 s each on 16 vCPUs (AMD EPYC).", "search of the dopant's sites with the learned potential PET-MAD (160 atoms): 341 s on 16 vCPUs (AMD EPYC).", "r²SCAN single point in our DFT code, 18 runs (2 to 160 atoms): 4 to 439 s each on 16 vCPUs (AMD EPYC).", "run in our DFT code that needed a larger machine (160 atoms): 349 s on 60 vCPUs (Intel Xeon).", "r²SCAN single point in our DFT code, 2 runs (160 to 320 atoms): 264 to 412 s each on 60 vCPUs (Intel Xeon).", "run in our DFT code that needed a larger machine (160 atoms): 222 s on 16 vCPUs (AMD EPYC).", "HSE06 single point in our DFT code (160 atoms): 172 s on 60 vCPUs (Intel Xeon).", "HSE06 single point in our DFT code, 2 runs (160 atoms): 183 to 197 s each on 32 vCPUs (AMD EPYC).", "HSE06 single point in our DFT code, 3 runs (160 atoms): 110 to 180 s each on 16 vCPUs (AMD EPYC).", "r²SCAN single point in our DFT code, 2 runs (320 atoms): 405 to 504 s each on 32 vCPUs (AMD EPYC).", "r²SCAN band edges of a bulk crystal in our DFT code, 4 runs (2 atoms): 4 to 9 s each on 16 vCPUs (AMD EPYC).", "HSE06 band edges of a bulk crystal in our DFT code, 2 runs (2 atoms): 6 to 13 s each on 16 vCPUs (AMD EPYC)."]}